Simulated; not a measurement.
{"conductor": "TaSi2 (C40)", "space_group": "P6_222 (180)", "shape": "a free-standing (0001) film", "atoms_in_the_bare_cut's_repeat": "Ta2Si4", "nominal_thickness_nm_at_r²SCAN's_lattice": 0.44, "series": ["The (0001) films of TaSi2 (C40)"], "about": "The ballistic conductance counts the channels that are open along the current, with the atoms at rest. It's the most that this perfect periodic structure could pass, with ideal contacts, and isn't a resistivity: a real line conducts far less once it's longer than a mean free path, and roughness can scatter its surface's states most.", "method": "Plane-wave PAW DFT in VASP, in r²SCAN, PBEsol, RPBE and PBEsol+SOC, at 450 eV, with the datasets Si and Ta_pv, about 15 Å of vacuum and no dipole correction. The structure is r²SCAN's, and in PBEsol and RPBE it's scaled evenly to that method's own bulk volume, without being relaxed again. PBEsol+SOC adds spin–orbit coupling to PBEsol's converged potential, without further self-consistency. The self-consistent run, which gives the work function, has a Gaussian smearing of 0.06 eV, and k-points that span 60 Å or more. In its fixed potential we took the bands and their slopes at 1119 k-points in r²SCAN, on a mesh that is 3 times as fine near the Fermi level. Our own script then continued each level linearly across its cell of that mesh, found the chemical potential at 300 K, and averaged the number of open channels over the electrons' energies. The bulk's values are calculated likewise, along the same direction. The nominal thickness is that of a layer that holds the conductor's atoms at the bulk's mean volume for an atom. The excess energy is at 0 K, over as much of the bulk crystal as its atoms make. 1 fΩ m² is 10⁻¹⁵ Ω m², and one quantum is 77.5 µS.", "structure_found_by": "It's a flat cut through the crystal. It keeps r²SCAN's bulk lattice along its plane, in the shortest repeat. PBEsol relaxed all its atoms, both as cut and from a shaken start with no symmetry. The shaken one ended 0.030 eV lower, and r²SCAN then relaxed that. Longer repeats and other packings weren't searched, so it needn't be the lowest form, and a real film might reconstruct or break up. r²SCAN's relaxation has 0.1 eV of smearing, and k-points that span 40 Å or more. With those it also tried a start with parallel moments and one with mixed signs. No moment of 0.1 μB stayed that lowers the cell by 3 meV, so the final runs start with no spin.", "tests": "Our sums gave free electrons' exact conductance within 1% in one, two and three dimensions, but they can miscount at a node or a small gap, usually upwards, unless the mesh there is very fine. Several metals' bulk conductances are within about 1% of those that a second code, our DFT code, gave by another method, and CoSi's and CuAl2's within 3%. A finer mesh moved most tested bulks' by at most about 1%. In seven films, of Cu, Ru, Mo, NiAl, MoP, CoSi and NbAs, a cutoff of 600 eV, 5 Å more vacuum, denser k-points or a finer mesh for the bands moved r²SCAN's conductance by at most 1.1%, its excess energy by 0.4% and its work function by 0.03 eV (0.7%). ", "lab_check": "The conductance hasn't been checked against measurements. The work functions missed our check, on 24 clean faces of ten elements, in films of 1.5 nm or more, against Derry, Kern and Worth's recommended values (as arXiv:1902.07811 quotes them). On average r²SCAN's were 0.28 eV (5.9%) off, PBEsol's 0.20 eV (4.2%) and RPBE's 0.41 eV (8.7%), mostly too low, where our mark was 5%. Their changes between faces were 38 to 43% off, against a mark of 35%, though about 89% had the right sign.", "results": {"r²SCAN": {"ballistic_conductance_along": {"[11-20]": {"in_quanta_of_2e2_over_h_per_nm_of_width": 3.87, "per_area_of_the_cross_section_per_fOhm_m2": 0.686, "the_bulk's_per_fOhm_m2": 0.373, "over_the_bulk's": 1.84, "quanta_with_the_chemical_potential_shifted_by_eV": {"-0.2": 3.32, "-0.1": 3.67, "+0.1": 3.71, "+0.2": 2.97}, "conductivity_over_the_bulk's_if_all_states_had_one_lifetime": 2.12}, "[10-10]": {"in_quanta_of_2e2_over_h_per_nm_of_width": 4.7, "per_area_of_the_cross_section_per_fOhm_m2": 0.833, "the_bulk's_per_fOhm_m2": 0.355, "over_the_bulk's": 2.34, "quanta_with_the_chemical_potential_shifted_by_eV": {"-0.2": 3.63, "-0.1": 4.19, "+0.1": 4.55, "+0.2": 3.47}, "conductivity_over_the_bulk's_if_all_states_had_one_lifetime": 2.81}}, "density_of_states_at_the_chemical_potential_per_eV_and_atom_of_the_conductor": 0.531, "the_bulk's_density_of_states": 0.301, "work_function_eV": 4.41, "excess_energy_eV_per_atom": 0.946, "excess_energy_per_nominal_surface_J_m2": 2.3}, "PBEsol": {"lengths_scaled_by": 0.9975, "ballistic_conductance_along": {"[11-20]": {"in_quanta_of_2e2_over_h_per_nm_of_width": 4.02, "per_area_of_the_cross_section_per_fOhm_m2": 0.714, "the_bulk's_per_fOhm_m2": 0.374, "over_the_bulk's": 1.91, "quanta_with_the_chemical_potential_shifted_by_eV": {"-0.2": 3.45, "-0.1": 3.74, "+0.1": 3.77, "+0.2": 3.07}, "conductivity_over_the_bulk's_if_all_states_had_one_lifetime": 2.26}, "[10-10]": {"in_quanta_of_2e2_over_h_per_nm_of_width": 4.69, "per_area_of_the_cross_section_per_fOhm_m2": 0.834, "the_bulk's_per_fOhm_m2": 0.359, "over_the_bulk's": 2.32, "quanta_with_the_chemical_potential_shifted_by_eV": {"-0.2": 3.78, "-0.1": 4.16, "+0.1": 4.52, "+0.2": 3.57}, "conductivity_over_the_bulk's_if_all_states_had_one_lifetime": 2.85}}, "density_of_states_at_the_chemical_potential_per_eV_and_atom_of_the_conductor": 0.577, "the_bulk's_density_of_states": 0.326, "work_function_eV": 4.47, "excess_energy_eV_per_atom": 0.985, "excess_energy_per_nominal_surface_J_m2": 2.4}, "RPBE": {"lengths_scaled_by": 1.0097, "ballistic_conductance_along": {"[11-20]": {"in_quanta_of_2e2_over_h_per_nm_of_width": 4.02, "per_area_of_the_cross_section_per_fOhm_m2": 0.705, "the_bulk's_per_fOhm_m2": 0.37, "over_the_bulk's": 1.91, "quanta_with_the_chemical_potential_shifted_by_eV": {"-0.2": 3.53, "-0.1": 3.93, "+0.1": 3.83, "+0.2": 3.13}, "conductivity_over_the_bulk's_if_all_states_had_one_lifetime": 2.31}, "[10-10]": {"in_quanta_of_2e2_over_h_per_nm_of_width": 4.86, "per_area_of_the_cross_section_per_fOhm_m2": 0.852, "the_bulk's_per_fOhm_m2": 0.353, "over_the_bulk's": 2.41, "quanta_with_the_chemical_potential_shifted_by_eV": {"-0.2": 3.81, "-0.1": 4.51, "+0.1": 4.66, "+0.2": 3.68}, "conductivity_over_the_bulk's_if_all_states_had_one_lifetime": 3.04}}, "density_of_states_at_the_chemical_potential_per_eV_and_atom_of_the_conductor": 0.596, "the_bulk's_density_of_states": 0.338, "work_function_eV": 4.29, "excess_energy_eV_per_atom": 0.84, "excess_energy_per_nominal_surface_J_m2": 2.0}, "PBEsol+SOC": {"lengths_scaled_by": 0.9975, "ballistic_conductance_along": {"[11-20]": {"in_quanta_of_2e2_over_h_per_nm_of_width": 3.62, "per_area_of_the_cross_section_per_fOhm_m2": 0.643, "the_bulk's_per_fOhm_m2": 0.372, "over_the_bulk's": 1.73, "quanta_with_the_chemical_potential_shifted_by_eV": {"-0.2": 3.22, "-0.1": 3.33, "+0.1": 3.55, "+0.2": 3.1}, "conductivity_over_the_bulk's_if_all_states_had_one_lifetime": 2.0}, "[10-10]": {"in_quanta_of_2e2_over_h_per_nm_of_width": 4.18, "per_area_of_the_cross_section_per_fOhm_m2": 0.744, "the_bulk's_per_fOhm_m2": 0.359, "over_the_bulk's": 2.07, "quanta_with_the_chemical_potential_shifted_by_eV": {"-0.2": 3.42, "-0.1": 3.59, "+0.1": 4.15, "+0.2": 3.57}, "conductivity_over_the_bulk's_if_all_states_had_one_lifetime": 2.39}}, "density_of_states_at_the_chemical_potential_per_eV_and_atom_of_the_conductor": 0.556, "the_bulk's_density_of_states": 0.339}}, "agreement_on_the_conductance_per_area": {"[11-20]": {"range_across_methods_as_percent_of_their_mean": 10, "it_is": "above the bulk's in every method"}, "[10-10]": {"range_across_methods_as_percent_of_their_mean": 13, "it_is": "above the bulk's in every method"}}, "inside_the_film": {"about": "In r²SCAN. The shares of the conductance along [11-20] weigh each state by its projections on the atoms' spheres, which favour d orbitals.", "layers": 2, "spacings_of_the_top_layers_in_the_bulk_and_here_A": [[2.185, 2.165]], "percent_of_the_conductance_by_layer_from_the_top": [["TaSi2", 50.0], ["TaSi2", 50.0]]}, "structure_in_r²SCAN": {"repeat_A": [[4.7827, 0.0, 0.0], [2.3914, 4.142, 0.0]], "currents'_directions": {"[11-20]": [1.0, 0.0, 0.0], "[10-10]": [0.866, -0.5, 0.0]}, "atoms_A": [["Si", 7.102, 5.412, 7.397], ["Si", 2.533, 2.774, 7.397], ["Ta", 4.885, 3.976, 7.651], ["Si", 3.455, 3.445, 9.731], ["Si", 6.061, 4.949, 9.731], ["Ta", 1.103, 2.244, 9.477]]}, "run_times": ["r²SCAN relaxation of a bulk crystal, in VASP, 2 runs (9 atoms): 101 to 241 s each on 16 vCPUs (AMD EPYC).", "r²SCAN bands of a bulk crystal, in VASP (9 atoms): 383 s on 32 vCPUs (Intel Xeon).", "PBEsol relaxation of a bulk crystal, in VASP, 2 runs (9 atoms): 39 to 92 s each on 16 vCPUs (AMD EPYC).", "PBEsol bands of a bulk crystal, in VASP (9 atoms): 187 s on 32 vCPUs (AMD EPYC).", "RPBE relaxation of a bulk crystal, in VASP, 2 runs (9 atoms): 45 to 143 s each on 16 vCPUs (AMD EPYC, Intel Xeon).", "RPBE bands of a bulk crystal, in VASP (9 atoms): 181 s on 32 vCPUs (AMD EPYC).", "PBEsol bands with spin–orbit coupling of a bulk crystal, in VASP (9 atoms): 596 s on 32 vCPUs (AMD EPYC).", "PBEsol relaxation of a film, in VASP, 2 runs (6 atoms): 154 to 187 s each on 16 vCPUs (AMD EPYC).", "r²SCAN relaxation of a film, in VASP (6 atoms): 740 s on 16 vCPUs (AMD EPYC).", "r²SCAN single point of a film, in VASP, 2 runs (6 atoms): 205 to 304 s each on 16 vCPUs (AMD EPYC).", "r²SCAN bands of a film, in VASP (6 atoms): 6,789 s on 16 vCPUs (AMD EPYC).", "r²SCAN single point of a bulk crystal, in VASP (9 atoms): 117 s on 16 vCPUs (AMD EPYC).", "PBEsol bands of a film, in VASP (6 atoms): 2,204 s on 16 vCPUs (AMD EPYC).", "PBEsol single point of a bulk crystal, in VASP (9 atoms): 55 s on 16 vCPUs (Intel Xeon).", "RPBE bands of a film, in VASP (6 atoms): 1,234 s on 16 vCPUs (Intel Xeon).", "RPBE single point of a bulk crystal, in VASP (9 atoms): 74 s on 16 vCPUs (Intel Xeon).", "PBEsol bands with spin–orbit coupling of a film, in VASP (6 atoms): 5,033 s on 16 vCPUs (AMD EPYC)."]}